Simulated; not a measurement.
{"formula": "K2Li(SCN)3", "space_group": "Pna2_1", "property": "refractive index and optical absorption", "method": {"name": "r²SCAN by independent particles, moved to HSE06's gap, without excitons, local fields, phonons or spin–orbit coupling", "program": "dft", "known_error": "In our tests on 54 crystals with direct gaps over 1.2 eV, it missed the refractive index measured below the gap by 3% on average, while Abbe numbers were about a quarter too high, and absorption near the edge was often only half the measured."}, "notes": ["Coordinates of k are in the reciprocal axes of the conventional cell.", "The remaining notes are on the crystal's structure and ground state.", "The gap in r²SCAN is typically 20 to 30% too narrow, by our tests."], "structure": {"cell": {"a": 12.091, "b": 9.506, "c": 8.515}, "sites": [["K", "4a", 0.1713, 0.118, 0], ["K", "4a", 0.1764, 0.1341, 0.4999], ["Li", "4a", 0.0853, 0.4655, 0.6466], ["C", "4a", 0.042, 0.7695, 0.2571], ["C", "4a", 0.1142, 0.7498, 0.7473], ["C", "4a", 0.1325, 0.4347, 0.2934], ["N", "4a", 0.0486, 0.2755, 0.7457], ["N", "4a", 0.1437, 0.4319, 0.4306], ["N", "4a", 0.161, 0.6413, 0.7407], ["S", "4a", 0.0478, 0.8988, 0.7554], ["S", "4a", 0.1155, 0.4388, 0.1038], ["S", "4a", 0.1667, 0.8319, 0.272]], "relaxed_in": "r²SCAN", "starting_structure": "a calculated one from the Materials Project"}, "values": {"refractive_index_at_long_wavelengths": 1.76, "electronic_permittivity": 3.08, "refractive_index_at_589_nm": 1.8, "refractive_index_at_589_nm_by_polarisation": {"along a": 1.82, "along b": 1.77, "along c": 1.79}, "birefringence_at_long_wavelengths": 0.044, "birefringence_at_589_nm": 0.049, "abbe_number": 27, "onset_of_direct_absorption_at_1_per_μm_eV": 5.73, "onset_above_band_gap_eV": 0.05, "onset_of_direct_absorption_at_10_per_μm_eV": 5.83, "direct_absorption_at_589_nm_per_μm": 0, "efficiency_of_an_ideal_solar_cell_0.5_μm_thick_by_direct_absorption_percent": 0.0}, "ground_state": {"method": "r²SCAN", "program": "dft", "energy_above_hull_meV_per_atom": 59, "magnetic_order": "none"}, "notes_on_the_results": {"notes": ["Every transition is moved up by 0.79 eV, which makes the least direct gap 5.71 eV, as in HSE06. The band gap in HSE06 is 5.67 eV, and without phonons nothing is absorbed between the two.", "The transition across r²SCAN's least direct gap, at a point near k = (0, 0.39, 0), is weak: its Kane energy 2|p|²/m is 0.30 eV, as a mean over polarisations (0.47 along a, 0.03 along b and 0.39 along c). Several states lie at each end, and the Kane energy is summed over those at one end. The first transition at that point whose mean Kane energy is 1 eV or more lies 0.12 eV higher.", "The polarisations' onsets lie close together: their spread, from where one reaches 1 per μm to where all do, is 0.04 eV.", "Up to 13 eV, the mean ε₂, smoothed by 0.1 eV, has peaks of 8.5 at 6.6 eV, 2.6 at 9.8 eV and 3.7 at 12.0 eV.", "The onsets share the error of HSE06's gap. In our tests on crystals other than halides to which it gave 4 to 6 eV, HSE06 missed 14 measured band gaps by 0.4 eV on average, nearly always too narrow, and 28 edges of absorption by as much, either way."]}, "run_times": {"this_property": ["HSE06 single point with band energies (48 atoms, 8 k-points, bands at 5 k-points): 43 s on 32 vCPUs (AMD EPYC).", "r²SCAN single point with independent-particle optics (48 atoms, 24 k-points, 318 bands, k·p interpolation between the k-points): 65 s on 16 vCPUs (AMD EPYC).", "r²SCAN single point with independent-particle optics (48 atoms, 24 k-points, 1 k-point for the optics, 109 empty bands): 52 s on 16 vCPUs (AMD EPYC).", "Together these used 54 vCPU-minutes."]}}